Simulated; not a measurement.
{"formula": "Ba2ZnO3", "space_group": "C2/c", "property": "point defect", "of": {"defect": "Cl on O's site", "site": ["O", "8f", 0.1818, 0.3297, 0.8669]}, "method": {"name": "r²SCAN supercell at one k-point, searched from several starting structures in PBEsol, relaxed in VASP, given its energies by single points in our DFT code, corrected for its size, and set against HSE06's band edges", "program": "VASP 6.6.1 for the supercells' structures, with our DFT code for their energies, our DFT code for the band edges and the permittivity, and pydefect 0.10.1 for the correction", "known_error": "Twenty donors' levels were 0.15 eV from measured ones on average, but the seven deeper than 0.1 eV were 0.4 off and the worst 1.4; formation energies were 0.5 eV off for Schottky and Frenkel pairs, nearly all in halides, and a like calculation of neutral oxygen vacancies was 0.8 eV off. All those tests but the oxygen vacancies' had VASP's energies for the supercells, and not our DFT code's. The cells weren't relaxed again in our DFT code, which would usually change the energies only slightly."}, "notes": ["The remaining notes are on the crystal's structure and ground state.", "The gap in r²SCAN is typically 20 to 30% too narrow, by our tests."], "caution": "Some of these results are doubtful; see the notes after them.", "values": {"host_band_gap_eV": 4.41, "stable_charges": [1, -1], "further_charges_may_be_stable": true, "transition_levels": [{"charges": "+1/-1", "above_valence_band_eV": 3.89, "below_conduction_band_eV": 0.52}], "formation_energy_with_fermi_level_at_valence_band_top_eV": {"+1": -1.11, "-1": 6.66}, "formation_energy_with_fermi_level_in_mid_gap_eV": 1.09, "growth_for_these_energies": {"favours_the_defect": "most", "chemical_potentials_from_elements_at_0_K_eV": {"Cl": -3.47, "O": -3.46}, "in_equilibrium_with": ["solid BaZn₁₃ from the Materials Project", "solid Ba₂OCl₂ (structure by analogy)", "solid Ba₄OCl₆ from the Materials Project"]}}, "structure": {"cell": {"a": 5.849, "b": 11.374, "c": 12.585, "beta": 93.29}, "sites": [["Ba", "8f", 0.2336, 0.2051, 0.3474], ["Ba", "8f", 0.2409, 0.1037, 0.925], ["Zn", "8f", 0.2294, 0.4983, 0.8362], ["O", "4e", 0, 0.003, 0.25], ["O", "4e", 0, 0.4063, 0.25], ["O", "8f", 0.1818, 0.3297, 0.8669], ["O", "8f", 0.2271, 0.0985, 0.5352]], "relaxed_in": "r²SCAN", "starting_structure": "a measured one from the Crystallography Open Database"}, "ground_state": {"method": "r²SCAN", "program": "our DFT code", "energy_above_hull_meV_per_atom": 0, "magnetic_order": "none"}, "notes_on_the_results": {"notes": ["Charges from +1 to −1 were calculated, in a supercell of 72 atoms whose images lie 10.5 Å apart. There, at one mean-value k-point, away from Γ, VASP relaxed eleven defect structures with PBEsol, and then, with r²SCAN, the best at each charge that the defect held. A relaxation stops, often at its first step in the second functional, once it is predicted to gain under 4 meV more in the first or 8 meV in the second, and that gain is counted. One that runs out of steps may have up to 50 meV left. The size correction (after Kumagai and Oba) uses a static permittivity of 17 to 22 by axis. Of three sites it is on the one that is lowest at a charge of +1, by 0.19 and 0.33 eV in PBEsol. Its other charges were started only there, and on another site its levels may differ. Of the four sites that O has, only three were calculated.", "Aligned by the mean electrostatic potential, HSE06's valence-band top lies 0.81 eV below r²SCAN's, and its conduction-band bottom 0.21 eV above r²SCAN's, whose gap is 3.39 eV with the supercell's settings. Unless it is said below, a deep level stays put while those edges move, so its depth changes by that edge's shift.", "The formation energies and levels are from single points in our DFT code with r²SCAN, at the same k-point, on the structures that VASP relaxed: the perfect cell's and the defect's at charges of +1, 0 and −1. The elements' energies are our DFT code's too, as the chemical potentials are. The structures, the spins, the orbitals that decide which states count and the trapped electron's binding are VASP's. So are r²SCAN's own gap and band edges above.", "The level (+1/−1) is where those two charges cross, but the charge 0 may be stable between them, since the search for a trapped electron found only one that has at most a quarter of its orbital on any one atom, and whose depth this method can't give. Such a carrier can still be a small polaron that one atom shares with its neighbours. By r²SCAN or r²SCAN+rVV10, with the self-interaction taken out, most that we examined had over two thirds of their orbital on seven atoms. The charge of −1 may not be stable at all, since the state at a charge of 0 may lie lower.", "At a charge of +1, it has 1 Zn at 2.36 Å and 4 Ba at 2.93 to 3.03 Å, where O had 1 Zn at 1.98 Å and 4 Ba at 2.65 to 2.80 Å. At a charge of −1, it has 1 Zn at 2.58 Å and 5 Ba at 2.80 to 3.09 Å, where O had 1 Zn at 1.98 Å and 4 Ba at 2.65 to 2.80 Å, and lies 0.3 Å off the site, and one O atom has moved 1.0 Å away from the defect's site.", "These further numbers aren't settled. A state at a charge of 0 isn't counted, since a carrier might trap itself more deeply. If it is counted, then by r²SCAN's own states, at +1, 0 and −1, the metastable (+1/0) lies 0.15 eV below the conduction-band bottom. At a charge of 0 the search for a trapped electron found one that is bound by 0.51 eV, but only 23% of it lies on its leading atom. The distortion that traps the electron costs 1.19 eV, so that its light would peak at 2.71 eV.", "Cl₂ and O₂ are taken as no richer than at 1000 K and 1 bar, and all else is at 0 K. With the Fermi level less than 1.11 eV above the valence-band top its energy is below zero, so it would form until it had pushed the Fermi level back.", "Only the nearest neighbours are listed, so longer bonds may be left out. HSE06 often makes so wide a gap too narrow, by a few tenths of an eV or, in the widest, by over 2 eV, so levels may lie further from one edge or both than is given, and one just inside the true gap may be missed. The edges' error also passes into the formation energies of charged states, and of those with a shallow or localised carrier."]}, "run_times": {"this_property": ["Our DFT code, r²SCAN single point, 5 runs: from 13 s (24 atoms, 24 k-points) to 57 s (72 atoms, 1 k-point) on 4 vCPUs, summing to 2.6 min.", "Our DFT code, HSE06 single point with band energies (24 atoms, 20 k-points, bands at 1 k-point): 2.6 min on 16 vCPUs (AMD EPYC).", "Our DFT code, r²SCAN single point with band energies (24 atoms, 50 k-points, bands at 4 k-points): 10 s on 16 vCPUs (AMD EPYC).", "Our DFT code, r²SCAN DFPT Γ-point phonons, permittivity and Born charges with their ground state (24 atoms, 24 k-points, further k-points of its own for the field's response): 72 s on 16 vCPUs (AMD EPYC).", "pydefect, finite-size charge corrections, 14 runs: 2 to 3 s each on 4 vCPUs (AMD EPYC), summing to 31 s.", "Its runs, timed or not, include those on the perfect crystal, and any on an element, but not those behind its hull of competing phases."]}}